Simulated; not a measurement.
{"formula": "ZnCoFe4O8", "space_group": "F-43m", "property": "electronic permittivity and Born charges", "method": {"name": "HSE06 perturbation theory, with the ions held, on the structure from r²SCAN+U (U = 2.3 eV on Co and 2.5 eV on Fe), in its magnetic order", "program": "dft", "known_error": "In our tests of HSE06 on 15 magnetic insulators, beside four in which it gave no value or didn't finish, the electronic permittivity was typically 6% from the measured one, and no crystal's mean error was much over 10%, except in two compounds of Eu, whose values were 20 and 51% too high."}, "notes": ["The indices and the reflectance, at normal incidence, hold well below the gap and above the vibrations, and the polarisability is by Clausius and Mossotti's relation.", "Tensors have x along a and y in the plane of a and b, and a Born tensor is that of the atom at its site's listed position, with a row for each direction of the field. An element's sites are numbered in the structure's order.", "The structure's stability wasn't tested in HSE06.", "The remaining notes are on the crystal's structure and ground state.", "In our tests on oxides, the gap in r²SCAN with a U missed measured ones by 0.5 eV on average, and was about as often too wide as too narrow.", "r²SCAN+U can choose the wrong magnetic order, or give one to a crystal that really has none."], "caution": "Some of these results are doubtful; see the notes after them.", "structure": {"cell": {"a": 8.453}, "sites": [["Zn", "4a", 0, 0, 0], ["Co", "4c", 0.25, 0.25, 0.25], ["Fe", "16e", 0.6248, 0.6248, 0.6248], ["O", "16e", 0.3848, 0.3848, 0.3848], ["O", "16e", 0.8652, 0.8652, 0.8652]], "relaxed_in": "r²SCAN+U (U = 2.3 eV on Co and 2.5 eV on Fe)", "starting_structure": "a calculated one from the Materials Project"}, "values": {"electronic_permittivity": 4.9, "refractive_index": 2.21, "principal_refractive_indices": [2.213, 2.213, 2.213], "birefringence": 0.0, "reflectance_below_the_gap": 0.143, "electronic_polarisability_Å3_per_formula_unit": 20.4, "electronic_permittivity_tensor": [[4.9, 0, 0], [0, 4.9, 0], [0, 0, 4.9]], "born_charges_e": [{"site": "Zn", "mean": 2.41}, {"site": "Co", "mean": 2.39}, {"site": "Fe", "mean": 3.51, "tensor": [[3.51, 0.66, 0.66], [0.66, 3.51, 0.66], [0.66, 0.66, 3.51]]}, {"site": "O1", "mean": -2.35, "tensor": [[-2.35, -0.03, -0.03], [-0.03, -2.35, -0.03], [-0.03, -0.03, -2.35]]}, {"site": "O2", "mean": -2.36}]}, "ground_state": {"method": "r²SCAN+U", "program": "dft", "energy_above_hull_meV_per_atom": 6, "magnetic_order": "ferrimagnetic"}, "notes_on_the_results": {"notes": ["Where the gap without exact exchange is narrow or closed, as it is here, HSE06's electronic permittivity can be far off.", "The remaining notes are on the crystal's structure and ground state.", "Learned potentials relaxed some other structures of this formula and put them higher, and DFT didn't calculate them, so one may still be lower."]}, "run_times": {"this_property": ["HSE06 single point (14 atoms, 3×3×3 k-mesh, spin-polarised): 32 s on 16 vCPUs (Intel Xeon).", "HSE06 DFPT permittivity and Born charges with their ground state (14 atoms, 3×3×3 k-mesh, further k-points of its own for the field's response, spin-polarised): 1.9 min on 16 vCPUs (AMD EPYC).", "Together these used 39 vCPU-minutes."]}}